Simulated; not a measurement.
{"formula": "BiRhO3", "space_group": "R3c", "property": "relaxed structure and formation energy", "method": {"name": "r²SCAN", "program": "dft", "known_error": "On oxides and halides in our tests, it missed measured formation enthalpies by 0.07 eV per atom and volumes by 1% on average. Its competing phases and elements may have used any of our builds. Put on one zero, their energies agreed within 0.13 meV per atom in nine of ten, but about one magnetic run in fifty ended in another state."}, "notes": ["A learned potential took the relaxation's first steps, and DFT finished it. No distortion of lower symmetry was looked for, except any that an order of spins or orbitals brings, so the crystal may be unstable against one.", "The values with spin–orbit coupling rest on a further run, with no atom moved. All the others leave it out. In our tests on four compounds of Pb, formation energies lay 0.12 eV per atom below measured enthalpies on average without the coupling, and 0.03 below with it.", "The hull is built from a list of measured and predicted phases of these elements, in the same method. Most of those were relaxed by a learned potential and then loosely by DFT, which in a few left the potential's cell as it was.", "In our tests the cohesive energies of 22 transition metals missed by 0.4 eV per atom on average, and a compound carries its elements' errors in proportion.", "Without spin–orbit coupling, which lowers free atoms of Tl, Pb, Bi and Po, the cohesive energy is too high.", "The formation energy is relative to rhombohedral Bi, fcc Rh and O₂ molecules.", "With spin–orbit coupling a gap in r²SCAN is usually too narrow, so it needn't be nearer the real one than the gap without."], "caution": "Some of these results are doubtful; see the notes after them.", "values": {"formation_energy_eV_per_atom": -1.061, "energy_above_hull_meV_per_atom": 37, "cohesive_energy_eV_per_atom": 4.31, "band_gap_eV": 0.78, "gap_is_direct": false, "least_direct_gap_eV": 1.06, "density_g_per_cm3": 9.65, "volume_Å3_per_atom": 12.39, "magnetic_order": "none", "formation_energy_with_spin_orbit_eV_per_atom": -0.972, "band_gap_with_spin_orbit_eV": 0.66, "least_direct_gap_with_spin_orbit_eV": 1.01, "dimensions_of_bonding": 3, "is_polar": true, "nearest_neighbours_Å": {"Rh–O": 2.05, "Bi–O": 2.37}, "neighbours": {"Bi": "6 O (3 at 2.37 and 3 at 2.39 Å)", "Rh": "6 O (3 at 2.05 and 3 at 2.07 Å) [RhO₆ octahedron, angles 83 to 103°]", "O": "2 Rh at 2.05 and 2.07 Å (148° apart) and 2 Bi at 2.37 and 2.39 Å"}, "shortest_distances_of_other_pairs_Å": {"Bi–Rh": 3.08, "Bi–Bi": 3.96, "Rh–Rh": 3.96}, "lowest_mixture_of_other_formulas": [{"formula": "Bi12Rh12O41", "space_group": "Imm2", "share_of_atoms": 0.848, "formation_energy_eV_per_atom": -1.131, "structure_is_from": "the Materials Project"}, {"formula": "Bi2O3", "space_group": "P2_1/c", "share_of_atoms": 0.109, "formation_energy_eV_per_atom": -1.284, "structure_is_from": "the Materials Project"}, {"formula": "Rh", "share_of_atoms": 0.043}], "energy_above_that_mixture_meV_per_atom": 37}, "measured": ["Measured on BiRhO3 (Pnma): band gap 1.3 eV (powder, diffuse reflectance)."], "structure": {"cell": {"a": 5.692, "c": 13.243}, "sites": [["Bi", "6a", 0, 0, 0], ["Rh", "6a", 0, 0, 0.2323], ["O", "18b", 0.0935, 0.3647, 0.3002]], "relaxed_in": "r²SCAN", "before_relaxation": {"source": "a calculated one from the Alexandria database", "space_group": "R3c", "cell": {"a": 5.759, "c": 13.403}, "sites": [["Bi", "6a", 0, 0, 0], ["Rh", "6a", 0, 0, 0.2324], ["O", "18b", 0.0894, 0.3651, 0.2993]]}}, "notes_on_the_results": {"notes": ["Through its 6 O, Bi shares a face with 1 Rh, edges with 3 Rh, and corners with 6 Bi (Bi–O–Bi 113°) and 3 Rh. Through its 6 O, Rh shares a face with 1 Bi, edges with 3 Bi, and corners with 3 Bi and 6 Rh (Rh–O–Rh 148°).", "Another structure of this formula, one built by analogy with a form of CaRhO₃, in space group Cmcm, lies 37 meV per atom below the crystal. That structure has a formation energy of −1.098 eV per atom and 12.2 Å³ per atom, and is listed with 10 atoms in its primitive cell. On its own mesh of k-points, that structure's gap is 0.8 eV in r²SCAN (a full calculation, which looks between those k-points, may find it up to 1 eV narrower, or closed).", "Another structure of this formula, one from the Materials Project in space group Pnma, lies 12 meV per atom below the crystal.", "No moments survive from a start with parallel spins.", "The band gap is indirect, from a point near k = (0, 0.53, 0.13) to Γ. The least direct gap lies at Γ. Here k is in the reciprocal axes of the conventional cell.", "In our tests on compounds of Rh, Ir, Pd, Pt or Au with oxygen or a halogen, so narrow a gap in r²SCAN was typically 45 to 65% narrower than HSE06's, which may itself be too wide."]}, "run_times": {"relaxation_and_ground_state": ["The learned potential PET-MAD, first guess at the structure, which DFT may not use (10 atoms): 13 s on 4 vCPUs (Intel Xeon).", "r²SCAN single point, 4 runs (10 atoms): from 5 s (98 k-points) to 32 s (400 k-points) on 4 vCPUs, summing to 58 s.", "r²SCAN relaxation (10 atoms, 175 k-points, 7 steps): 16 s on 4 vCPUs (AMD EPYC).", "r²SCAN single point with band energies, 3 runs (10 atoms, 6×6×6 k-mesh): from 9 s (bands at 15 k-points) to 20 s (bands at 12 k-points) on 4 vCPUs, summing to 46 s.", "r²SCAN+SOC single point with band energies (10 atoms, 98 k-points, bands at 11 k-points): 20 s on 4 vCPUs (AMD EPYC).", "r²SCAN+SOC single point with band energies (10 atoms, 98 k-points, with a search for the band edges over many further k-points): 10 s on 16 vCPUs (AMD EPYC).", "Together these used 13 vCPU-minutes."]}}